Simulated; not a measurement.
{"formula": "SnSe2", "space_group": "P-3m1", "property": "lattice thermal conductivity", "of": {"temperature_K": 600}, "method": {"name": "the phonons' Boltzmann equation with three-phonon, four-phonon and isotope scattering, and wave-like tunnelling between branches, on forces from r²SCAN+rVV10", "program": "The DFT code, phono3py 4.13 and FourPhonon 1.3, with our own scripts for the force constants", "known_error": "In our test of r²SCAN+rVV10 near 300 K on 14 crystals of layers or chains, and none of molecules, it was typically a factor of 1.4 from the measured value, and mostly too high."}, "notes": ["The conductivity is a mean over directions, for the perfect lattice as it is at 0 K, whether or not that survives to this temperature.", "The force constants were fitted to the forces in 96 randomly displaced supercells, with Born charges found by perturbation theory with r²SCAN.", "Across weak bonds the value is the least sure: in three layered crystals, other random supercells moved it by 11 to 24%, and the ratio of the best direction to the worst by up to 37%.", "The strongest bonds set the cubic forces' share, which says little of a loosely held atom.", "The carriers' medians are weighted by the heat that each mode carries, and that of the free path needn't be the product of the other two. These medians follow whichever modes still carry the heat, so more scattering can raise them.", "The carriers' speed along a direction is only its part that way, and the figures that name no direction are of the mean.", "Branches are counted from the lowest at each wavevector.", "The phonons' mesh has 5,733 wavevectors, and a listed mode's share of the heat is that of all its equivalent wavevectors together. The modes nearest Γ also stand for the longer waves that the mesh misses, so their shares, and those of the lowest frequencies, depend on the mesh.", "Tunnelling between branches is in the conductivity, and is left out of the shares of the heat and of the medians. Tunnelling isn't calculated again for any figure in grains, with one isotope or without four-phonon scattering.", "The grains' walls are taken to scatter every phonon.", "Wavevectors q are in the reciprocal axes of the conventional cell.", "The values leave out spin–orbit coupling."], "caution": "The crystal's structure or ground state is in some doubt; see the notes after the results.", "structure": {"cell": {"a": 3.825, "c": 6.233}, "sites": [["Sn", "1a", 0, 0, 0], ["Se", "2d", "1/3", "2/3", 0.2529]], "relaxed_in": "r²SCAN+rVV10", "starting_structure": "a measured one from the Crystallography Open Database"}, "values": {"conductivity_W_per_m_K": 3.4, "conductivity_by_axis_W_per_m_K": {"a": 4.7, "b": 4.7, "c": 0.76}, "isotopically_pure_conductivity_W_per_m_K": 3.4, "conductivity_in_100_nm_grains_W_per_m_K": 2.6, "lattice_thermal_diffusivity_mm2_per_s": 2.2, "isochoric_heat_capacity_MJ_per_m3_K": 1.56, "heat_carriers": {"median_free_path_nm": 15, "median_speed_km_per_s": 2.3, "median_lifetime_ps": 5.1, "percent_of_heat_capacity_that_carries_half_the_heat": 3.3}, "heat_carriers_along_the_best_direction": {"median_speed_km_per_s": 2.0, "median_lifetime_ps": 4.9, "percent_of_heat_capacity_that_carries_half_the_heat": 2.2}, "heat_carriers_along_the_worst_direction": {"median_speed_km_per_s": 1.3, "median_lifetime_ps": 37, "percent_of_heat_capacity_that_carries_half_the_heat": 0.1}, "frequency_below_which_heat_is_carried_cm-1": {"50%": 54, "90%": 118}, "percent_of_heat_by_frequency_cm-1": {"0 to 20": 11, "20 to 40": 27, "40 to 60": 17, "60 to 80": 14, "80 to 100": 14, "100 to 120": 7, "120 to 140": 3, "140 to 160": 2, "over 160": 4}, "percent_of_heat_by_branch": {"1": 15, "2": 32, "3": 43, "4": 3, "5": 2, "6": 1, "7 to 9": 4}, "modes_that_carry_the_most_heat": [{"branch": 3, "at": "q = (1/21, 0, 1/13)", "equivalent_wavevectors": 6, "frequency_cm-1": 22, "speed_km_per_s": 4.1, "lifetime_ps": 68, "percent_of_heat": 3.1}, {"branch": 3, "at": "q = (1/21, 0, 0)", "equivalent_wavevectors": 6, "frequency_cm-1": 21, "speed_km_per_s": 4.3, "lifetime_ps": 50, "percent_of_heat": 3.0}, {"branch": 2, "at": "q = (1/21, 0, 0)", "equivalent_wavevectors": 6, "frequency_cm-1": 13, "speed_km_per_s": 2.6, "lifetime_ps": 88, "percent_of_heat": 1.9}, {"branch": 3, "at": "q = (0, 0, 1/13)", "equivalent_wavevectors": 2, "frequency_cm-1": 9, "speed_km_per_s": 2.2, "lifetime_ps": 320, "percent_of_heat": 1.5}, {"branch": 2, "at": "q = (0, 1/21, 1/13)", "equivalent_wavevectors": 6, "frequency_cm-1": 13, "speed_km_per_s": 2.4, "lifetime_ps": 90, "percent_of_heat": 1.4}, {"branch": 3, "at": "q = (0, 1/21, 1/13)", "equivalent_wavevectors": 6, "frequency_cm-1": 22, "speed_km_per_s": 4.1, "lifetime_ps": 29, "percent_of_heat": 1.3}, {"branch": 3, "at": "q = (1/21, 1/21, 1/13)", "equivalent_wavevectors": 12, "frequency_cm-1": 36, "speed_km_per_s": 4.0, "lifetime_ps": 18, "percent_of_heat": 1.3}, {"branch": 3, "at": "q = (1/21, 0, 2/13)", "equivalent_wavevectors": 6, "frequency_cm-1": 24, "speed_km_per_s": 3.4, "lifetime_ps": 47, "percent_of_heat": 1.2}], "heat_capacity_weighted_anharmonic_linewidth_percent_of_frequency": 3.4, "cubic_forces_at_classical_thermal_displacements_percent_of_harmonic": 24, "four_phonon_percent_of_heat_carrying_phonons_scattering": 9, "tunnelling_percent_of_conductivity": 3}, "measured": ["The measured thermal conductivity of the lattice is 0.9 W/(m K), along c, at 300 K, by the laser flash method, on a single crystal (Pham et al., ACS Applied Energy Materials, 2020).", "The measured thermal conductivity of the lattice is 6.9 W/(m K), in the basal plane, at 300 K, by the laser flash method, on a single crystal (Pham et al., ACS Applied Energy Materials, 2020).", "Defects scatter too, so a real sample's value tends to lie below a perfect crystal's."], "ground_state": {"method": "r²SCAN+rVV10", "program": "dft", "energy_above_hull_meV_per_atom": 0, "magnetic_order": "none"}, "notes_on_the_results": {"notes": ["The conductivity would be 11% higher without four-phonon scattering, and 3% lower in the relaxation-time approximation.", "Our own correction for the longest sound waves, which phono3py's mesh samples poorly, gives 6% of the conductivity.", "A separate calculation of its harmonic spectrum, by frozen waves, found no imaginary mode at its own wavevectors.", "The remaining notes are on the crystal's structure and ground state.", "At its size, the gap in r²SCAN+rVV10 is typically 20 to 40% too narrow, by our tests, and can be under half the real one."]}, "run_times": {"this_property": ["Drawing of randomly displaced supercells: 1 s on 4 vCPUs (Intel Xeon).", "r²SCAN+rVV10 single point, 52 runs: from 12 s (21 atoms, 18 k-points) to 71 s (30 atoms, 24 k-points) on 16 vCPUs, summing to 23 min.", "r²SCAN+rVV10 single point, 48 runs: from 30 s (18 atoms, 18 k-points) to 2.0 min (27 atoms, 9 k-points) on 4 vCPUs, summing to 50 min.", "r²SCAN DFPT permittivity and Born charges with their ground state (3 atoms, 320 k-points, 1,568-point k-mesh for the field's response in a reduced basis): 5.7 min on 4 vCPUs (Intel Xeon).", "phono3py and FourPhonon, phonon Boltzmann transport with three-phonon scattering and randomly sampled four-phonon processes, after a fit of force constants to given forces (3 atoms, 5,733 three-phonon q-points): 6.1 min on 16 vCPUs (AMD EPYC).", "Together these used 12 vCPU-hours."]}}